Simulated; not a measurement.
{"formula": "BaNiCuGa", "space_group": "R3m", "property": "Bader charges", "method": {"name": "r²SCAN, with Bader's analysis of the density", "program": "our DFT code", "known_error": "In our tests on over 100 crystals, our DFT code's and VASP's mean charges of an element differed by 0.01 e in the median, and by about 0.3 e at most, in perchlorates, where our DFT code's match a calculation with all the electrons."}, "notes": ["A Bader charge is not an oxidation state: in a salt it's usually smaller, and in an alloy it also counts how the atoms share the space.", "Our own script averages the atoms' charges, and gives any maximum of the density on a bond between two like atoms of a non-metal or metalloid to those atoms.", "Electrons between the atoms, as in an electride, count as an atom's unless the density has a maximum there."], "structure": {"cell": {"a": 4.233, "c": 16.716}, "sites": [["Ba", "3a", 0, 0, 0], ["Ni", "3a", 0, 0, 0.1837], ["Cu", "3a", 0, 0, 0.8155], ["Ga", "3a", 0, 0, 0.5066]], "relaxed_in": "r²SCAN", "starting_structure": "a calculated one from the Alexandria database"}, "values": {"mean_charges_e": {"Ba": 1.16, "Ni": -0.56, "Cu": -0.41, "Ga": -0.19}, "mean_basin_volumes_Å3": {"Ba": 29.7, "Ni": 18.2, "Cu": 18.0, "Ga": 20.5}}, "ground_state": {"method": "r²SCAN", "program": "our DFT code", "energy_above_hull_meV_per_atom": 11, "magnetic_order": "none"}, "run_times": {"this_property": ["Our DFT code, r²SCAN single point with Bader charges (4 atoms, 2,560 k-points): 41 s on 4 vCPUs (AMD EPYC)."]}}